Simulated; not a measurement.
{"material": "amorphous SiO₂/largely crystalline HfO₂ with an oxide layer of 50% Ta and 50% W, at 3.6×10¹⁴ cations/cm²", "family": "thinner and thicker dipole layers between amorphous silica and largely crystalline hafnia", "design": {"dopant": "W", "codopant": "Ta", "share": 50, "cations": 4}, "added_cations_1e14_per_cm2": {"Ta": 1.81, "W": 1.81}, "method": "Learned potentials made this structure. NEP89 quenched the two films, and PET-MAD relaxed them, and then, with every mass set to 25 u, melted the middle of the stack at 5000 K, held it at 3200 K for 4.5 ps, cooled it to 1400 K in 9 ps and then to 100 K, and relaxed it. r²SCAN at 500 eV (PAW, Γ point, dipole correction) then relaxed it for up to 12 steps, towards 0.12 eV/Å. Atoms tagged 0 stayed where the potentials put them, and those tagged 2 moved as one body. The undoped stacks' and crystalline oxides' values were calculated beforehand in the DFT code, with the same PAW files. A threshold shift is the vacuum step of a blank, which is the same stack with a layer of HfO₂, less this stack's. The blank's layer has as many cations as this one. What HSE06 adds to the blank is taken from a blank with eight. No cell was tested for whether bonds still join the silica to the hafnia.", "check_against_measurements": "At this dose the method failed its check. With La, Al and Y, mean shifts from the blank were 0.165 V off, where predicting no shift gives 0.166, though the three came out in the measured order. From the stack with no layer, which wasn't the check's zero, they were 0.05 V off. The measured values were interpolated or scaled from other doses, and the other elements and quantities are unchecked at this one. Measured with Ta alone, in other stacks: about +0.1 V from a cap of unknown dose (Sato et al., VLSI Symposium 2008). No measured shift was compared for W.", "limits": "There is no silicon channel, gate metal or fixed charge, and the layer was put at the interface by hand. The potentials have no explicit long-range electrostatics. PET-MAD's energies favour large dipoles more than r²SCAN's do, so it probably exaggerates differences between layers. The slab's free faces can set its gap. The melt's height is fixed by an assumed volume for each oxide, which the added thickness mostly repeats.", "note": "This is one small glass. Its step scatters from glass to glass by 0.6 to 1.2 V, depending on the layer, so only the mean of many is a prediction. A state's shares are as the DFT code divides it among the atoms, and another division would give other shares.", "zero_of_the_shifts": "The blank only adds HfO₂ to HfO₂, which should shift nothing, yet its vacuum step lies 0.21 ± 0.05 V from that of the stack with no layer, for an unknown cause. So the zero of these shifts is unsure by about that much, and those from the blank were mostly more negative than the measured ones. This layer's mean shift is negative from the blank and positive from the stack with no layer, so the calculation doesn't show which way it moves a threshold.", "threshold_shift_of_all_cells_V": {"mean": -0.165, "standard_error": 0.078, "cells": 126, "mean_from_the_stack_with_no_layer": 0.047}, "r2SCAN": {"vacuum_step_hafnia_less_silica_eV": -1.38, "slab_gap_eV": 2.857, "highest_filled_state_shares": {"Si": 0.0, "O": 0.96, "Hf": 0.04, "Ta": 0.0, "W": 0.0}, "lowest_empty_state_shares": {"Si": 0.01, "O": 0.39, "Hf": 0.02, "Ta": 0.16, "W": 0.43}, "threshold_shift_V": 0.313, "largest_force_left_eV_per_angstrom": 0.059, "dopants": {"Ta": {"effective_coordination_number": 4.82, "oxygen_bond_angstrom": 1.922, "share_of_its_oxygens_on_Si": 0.33, "share_of_its_oxygens_on_Hf": 0.44}, "W": {"effective_coordination_number": 4.8, "oxygen_bond_angstrom": 1.85, "share_of_its_oxygens_on_Si": 0.2, "share_of_its_oxygens_on_Hf": 0.7}}, "Si_O_Si_bridges": 40, "oxygens_on_one_Si": 16, "O_O_bonds": 0}, "structure_from_the_learned_potentials": {"cell_angstrom": [10.5, 10.5, 28.0], "elements": "Si Si Si O O Si O Si O O O O O Si O Si O Si O O O Si O O Si O O O O O Si Si Si O Si Si O Si O O O O Si O Si O O O O O Si Si O O O Si Si O O O Si O O Si O O O O O O O O Hf O O O Hf O O O O O O O O O O O Hf Hf O O O O Hf O Hf Hf Hf Hf Hf O O O O Hf O Hf O Hf Hf O O O O Hf O O Hf O Hf Hf Hf O O Hf Hf O Hf Hf O O O O Hf O O O O O O O O O O Ta O W O O O Ta O O O O O O W", "tags": "100000100111101010100010000011111100110000011010001111111110111101101000122212212212222111111221112121211212122211211122211221112212212111221221111111111111111", "positions_angstrom": [[5.426, 2.632, 12.261], [4.351, 6.326, 8.613], [2.448, 8.462, 7.764], [2.838, 4.144, 5.924], [7.627, 9.33, 5.066], [5.653, 1.527, 7.514], [4.88, 0.965, 8.812], [7.677, 0.293, 5.761], [6.146, 0.677, 6.194], [8.605, 6.536, 12.232], [7.644, 9.785, 11.039], [4.058, 6.106, 10.208], [6.216, 1.317, 11.805], [7.079, 5.138, 5.866], [3.874, 2.133, 12.561], [1.261, 4.443, 6.174], [2.727, 3.905, 9.992], [0.442, 7.311, 6.115], [9.26, 2.365, 12.033], [1.574, 8.473, 6.381], [0.241, 3.421, 5.373], [9.214, 2.897, 5.689], [10.209, 10.225, 11.447], [8.537, 1.519, 5.03], [8.112, 7.9, 5.696], [5.745, 7.101, 8.455], [7.882, 7.853, 7.317], [10.353, 6.924, 7.566], [0.372, 2.916, 9.916], [4.417, 7.855, 14.769], [0.001, 7.711, 9.016], [10.08, 3.46, 11.224], [9.076, 10.101, 10.303], [10.394, 6.646, 10.234], [7.291, 6.694, 8.306], [4.309, 4.074, 6.603], [5.629, 0.841, 14.929], [2.94, 0.846, 12.09], [3.362, 9.729, 8.112], [4.557, 2.524, 6.915], [8.149, 4.062, 5.305], [8.451, 0.153, 7.178], [8.473, 1.536, 8.047], [9.442, 8.9, 9.284], [3.294, 0.664, 8.945], [7.405, 5.312, 7.458], [1.466, 8.372, 9.047], [3.285, 7.091, 7.678], [7.002, 2.208, 8.117], [9.685, 7.836, 5.262], [7.009, 10.486, 12.366], [8.978, 6.06, 10.749], [7.853, 6.637, 9.776], [5.734, 4.32, 15.907], [8.96, 4.476, 10.656], [8.178, 6.349, 13.745], [3.8, 4.679, 10.953], [8.96, 1.009, 9.487], [3.266, 4.812, 12.486], [4.376, 4.826, 8.037], [4.015, 8.692, 17.983], [5.965, 9.52, 13.17], [5.208, 3.802, 11.152], [1.604, 3.307, 8.962], [0.984, 4.418, 7.794], [2.28, 1.869, 8.418], [8.166, 0.368, 13.409], [9.368, 2.627, 7.287], [5.209, 9.359, 17.029], [7.318, 6.586, 5.132], [1.026, 5.926, 5.536], [5.529, 4.662, 5.677], [10.05, 0.886, 13.023], [3.769, 6.371, 21.148], [6.256, 1.124, 22.907], [3.769, 9.87, 21.149], [3.883, 3.771, 17.213], [6.299, 6.371, 20.95], [1.052, 6.367, 20.971], [6.03, 3.121, 13.708], [6.256, 4.622, 22.904], [3.457, 1.117, 22.967], [8.384, 10.08, 16.131], [8.696, 8.118, 22.97], [1.011, 4.617, 22.927], [6.256, 8.127, 22.9], [9.026, 2.864, 21.155], [2.448, 2.146, 17.779], [7.197, 9.079, 17.68], [2.071, 3.578, 13.481], [2.92, 9.776, 18.528], [10.217, 2.844, 17.271], [4.807, 4.686, 18.819], [6.298, 9.878, 20.946], [2.308, 6.368, 22.55], [0.362, 2.349, 14.766], [9.306, 6.432, 18.581], [10.04, 4.116, 15.594], [10.144, 1.115, 21.45], [9.097, 1.081, 17.383], [7.549, 9.869, 22.535], [7.772, 0.262, 18.52], [1.053, 9.869, 20.969], [8.722, 5.039, 14.485], [2.112, 4.65, 17.891], [2.308, 2.866, 22.55], [10.318, 5.649, 16.938], [10.141, 4.615, 21.453], [4.914, 7.997, 19.186], [7.549, 6.368, 22.537], [2.308, 9.868, 22.551], [9.026, 9.866, 21.153], [10.499, 8.141, 19.244], [3.07, 7.539, 17.337], [6.301, 2.867, 20.947], [0.948, 3.188, 18.849], [1.586, 1.53, 12.662], [1.236, 4.92, 14.912], [7.549, 2.865, 22.536], [3.456, 8.118, 22.966], [4.887, 4.62, 21.431], [1.817, 6.202, 16.539], [6.163, 6.192, 18.855], [1.053, 2.862, 20.968], [3.772, 2.869, 21.151], [1.004, 9.807, 18.898], [1.839, 1.366, 15.993], [7.77, 5.224, 18.381], [4.886, 8.122, 21.429], [4.889, 1.12, 21.43], [3.402, 10.057, 12.954], [1.012, 8.119, 22.927], [8.695, 4.615, 22.968], [0.307, 10.431, 17.029], [10.142, 8.118, 21.452], [10.271, 4.704, 19.384], [10.484, 1.149, 19.237], [7.92, 2.356, 16.02], [1.013, 1.12, 22.927], [8.699, 1.114, 22.969], [0.115, 10.05, 14.526], [9.026, 6.367, 21.158], [3.455, 4.619, 22.965], [3.014, 2.838, 15.298], [6.566, 6.319, 13.961], [5.305, 6.261, 15.369], [3.069, 10.442, 15.514], [6.192, 2.474, 15.516], [2.974, 0.481, 10.532], [6.149, 6.919, 16.842], [0.769, 7.856, 15.831], [4.516, 9.732, 14.456], [0.596, 4.136, 12.288], [8.947, 7.951, 17.056], [3.616, 5.429, 15.868], [8.813, 7.75, 14.387], [5.262, 2.211, 17.049], [7.621, 7.729, 19.066], [9.773, 8.79, 15.527]]}, "structure_after_r2SCAN": {"cell_angstrom": [10.5, 10.5, 28.0], "elements": "Si Si Si O O Si O Si O O O O O Si O Si O Si O O O Si O O Si O O O O O Si Si Si O Si Si O Si O O O O Si O Si O O O O O Si Si O O O Si Si O O O Si O O Si O O O O O O O O Hf O O O Hf O O O O O O O O O O O Hf Hf O O O O Hf O Hf Hf Hf Hf Hf O O O O Hf O Hf O Hf Hf O O O O Hf O O Hf O Hf Hf Hf O O Hf Hf O Hf Hf O O O O Hf O O O O O O O O O O Ta O W O O O Ta O O O O O O W", "tags": "100000100111101010100010000011111100110000011010001111111110111101101000122212212212222111111221112121211212122211211122211221112212212111221221111111111111111", "positions_angstrom": [[5.337, 2.547, 12.135], [4.351, 6.326, 8.613], [2.448, 8.462, 7.764], [2.838, 4.144, 5.924], [7.627, 9.33, 5.066], [5.653, 1.527, 7.514], [4.866, 0.972, 8.81], [7.677, 0.293, 5.761], [6.146, 0.677, 6.194], [8.572, 6.289, 12.182], [7.593, 9.713, 10.959], [4.039, 6.098, 10.203], [6.094, 1.226, 11.644], [7.079, 5.138, 5.866], [3.779, 2.083, 12.45], [1.261, 4.443, 6.174], [2.682, 3.895, 9.962], [0.442, 7.311, 6.115], [9.178, 2.375, 11.951], [1.574, 8.473, 6.381], [0.241, 3.421, 5.373], [9.214, 2.897, 5.689], [10.141, 10.211, 11.437], [8.537, 1.519, 5.03], [8.112, 7.9, 5.696], [5.745, 7.101, 8.455], [7.882, 7.853, 7.317], [10.353, 6.924, 7.566], [0.392, 2.78, 9.852], [4.207, 7.745, 14.588], [0.01, 7.706, 9.014], [10.048, 3.393, 11.092], [9.039, 10.072, 10.27], [10.399, 6.655, 10.245], [7.291, 6.694, 8.306], [4.309, 4.074, 6.603], [5.441, 0.74, 14.806], [2.811, 0.818, 12.005], [3.362, 9.729, 8.112], [4.557, 2.524, 6.915], [8.149, 4.062, 5.305], [8.451, 0.153, 7.178], [8.473, 1.536, 8.047], [9.456, 8.901, 9.243], [3.273, 0.682, 8.885], [7.405, 5.312, 7.458], [1.477, 8.356, 9.05], [3.285, 7.091, 7.678], [7.002, 2.208, 8.117], [9.685, 7.836, 5.262], [6.891, 10.418, 12.249], [8.994, 5.986, 10.675], [7.865, 6.652, 9.768], [5.485, 4.2, 15.732], [9.009, 4.421, 10.404], [8.011, 6.237, 13.656], [3.763, 4.658, 10.911], [8.927, 0.997, 9.488], [3.235, 4.782, 12.451], [4.376, 4.826, 8.037], [3.799, 8.597, 17.82], [5.845, 9.44, 13.045], [5.151, 3.752, 11.063], [1.595, 3.276, 8.913], [0.984, 4.418, 7.794], [2.293, 1.886, 8.309], [8.009, 0.369, 13.311], [9.368, 2.627, 7.287], [4.998, 9.256, 16.871], [7.318, 6.586, 5.132], [1.026, 5.926, 5.536], [5.529, 4.662, 5.677], [9.896, 0.887, 12.992], [3.521, 6.272, 20.987], [6.008, 1.026, 22.746], [3.521, 9.772, 20.989], [3.682, 3.664, 17.055], [6.05, 6.273, 20.79], [0.803, 6.268, 20.811], [5.956, 3.009, 13.577], [6.007, 4.524, 22.744], [3.209, 1.018, 22.807], [8.193, 9.99, 16.003], [8.448, 8.02, 22.81], [0.763, 4.519, 22.767], [6.008, 8.029, 22.74], [8.777, 2.765, 20.995], [2.233, 2.039, 17.628], [6.988, 8.988, 17.532], [1.98, 3.554, 13.381], [2.696, 9.678, 18.353], [9.981, 2.767, 17.174], [4.587, 4.58, 18.669], [6.05, 9.779, 20.786], [2.06, 6.27, 22.39], [0.137, 2.207, 14.696], [9.075, 6.326, 18.43], [9.839, 4.007, 15.502], [9.895, 1.017, 21.29], [8.89, 0.989, 17.275], [7.301, 9.77, 22.374], [7.552, 0.162, 18.385], [0.804, 9.77, 20.809], [8.486, 4.945, 14.469], [1.917, 4.543, 17.751], [2.059, 2.768, 22.39], [10.123, 5.547, 16.814], [9.892, 4.517, 21.292], [4.679, 7.906, 19.031], [7.301, 6.27, 22.377], [2.06, 9.77, 22.391], [8.777, 9.768, 20.993], [10.261, 8.044, 19.081], [2.873, 7.43, 17.186], [6.052, 2.768, 20.787], [0.734, 3.096, 18.707], [1.483, 1.495, 12.643], [1.03, 4.797, 14.795], [7.3, 2.767, 22.376], [3.208, 8.02, 22.806], [4.639, 4.522, 21.271], [1.615, 6.088, 16.408], [5.93, 6.1, 18.695], [0.805, 2.764, 20.808], [3.523, 2.771, 20.991], [0.782, 9.696, 18.751], [1.66, 1.236, 15.852], [7.537, 5.124, 18.238], [4.638, 8.023, 21.268], [4.64, 1.022, 21.27], [3.275, 9.981, 12.787], [0.764, 8.021, 22.767], [8.447, 4.517, 22.808], [0.098, 10.322, 16.886], [9.893, 8.02, 21.292], [10.047, 4.601, 19.232], [10.259, 1.038, 19.086], [7.737, 2.261, 15.915], [0.764, 1.021, 22.767], [8.45, 1.016, 22.809], [-0.062, 9.929, 14.388], [8.778, 6.269, 20.998], [3.207, 4.521, 22.805], [2.832, 2.719, 15.17], [6.394, 6.247, 13.797], [5.096, 6.148, 15.181], [2.898, 10.341, 15.333], [6.013, 2.366, 15.387], [2.842, 0.516, 10.439], [5.913, 6.803, 16.667], [0.562, 7.75, 15.716], [4.356, 9.62, 14.294], [0.546, 4.104, 12.151], [8.709, 7.834, 16.896], [3.393, 5.33, 15.697], [8.623, 7.671, 14.241], [5.083, 2.118, 16.927], [7.386, 7.629, 18.912], [9.583, 8.697, 15.404]]}, "run_times": ["melt and quench of 2 cells with the learned potential PET-MAD, 64 runs (159 atoms): 2,509 to 5,052 s each on 4 vCPUs (AMD EPYC, Intel Xeon).", "r²SCAN relaxation, 128 runs (159 atoms): 104 to 680 s each on 16 vCPUs (AMD EPYC, Intel Xeon).", "HSE06 single point, 4 runs (159 atoms): 399 to 726 s each on 16 vCPUs (AMD EPYC)."]}